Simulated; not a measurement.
{"formula": "BaZrO3", "space_group": "Pm-3m", "property": "the elastic constants, and the bulk, shear and Young's moduli", "method": {"name": "small strains, starting from the crystal as relaxed in vdW-DF2", "program": "VASP 6.6.1", "run_in": "vdW-DF2", "as_run": ["VASP strained the relaxed crystal, in vdW-DF2."], "in_general": "The cell is strained slightly along each independent direction, its atoms are relaxed, and the elastic constants are read from the stresses, in the ground state's own method and magnetic order. The moduli are Hill's means for a dense polycrystal at 0 K. They say how a perfect crystal gives at first, and nothing of when it yields or breaks. Our DFT code, VASP or ABINIT gives the forces and stresses, and our own scripts fit the constants to them. Outside our DFT code they also relax the atoms, and they correct VASP's stress for its cutoff."}, "notes": ["VASP strained the relaxed crystal, in vdW-DF2."], "values": {"bulk_modulus_in_GPa": 141, "shear_modulus_in_GPa": 88, "Young's_modulus_in_GPa": 219}, "structure": {"cell": {"a": 4.291}, "sites": [["Ba", "1a", 0, 0, 0], ["Zr", "1b", 0.5, 0.5, 0.5], ["O", "3c", 0, 0.5, 0.5]], "relaxed_in": "vdW-DF2", "starting_structure": "a measured one from the Crystallography Open Database"}, "notes_on_the_results": {"notes": ["Elastic constants in GPa (atoms relaxed under strains of about 1%): C₁₁ = 269, C₁₂ = 77.0, C₄₄ = 83.7.", "A polycrystal, by Hill's mean: bulk modulus 141 GPa, shear modulus 88.4 GPa, Young's modulus 219 GPa, Poisson's ratio 0.24."]}, "run_times": {"this_calculation": ["The learned potential PET-OMat, finite-difference Hessian to precondition DFT's relaxation, 2 runs (5 atoms): 1 to 2 s each on 4 vCPUs (AMD EPYC).", "VASP, vdW-DF2 relaxation in a fixed cell for the elastic constants, 2 runs (5 atoms, 256 k-points, 1 step): 33 to 61 s each on 16 vCPUs.", "Together these used 25 vCPU-minutes."]}}